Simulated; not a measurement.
{"formula": "Mg2NF", "space_group": "I4_1/amd", "property": "quasiparticle band gap", "method": {"name": "G₀W₀ from r²SCAN, without phonons or spin–orbit coupling", "program": "dft", "known_error": "In our tests on 44 semiconductors without heavy atoms, none an oxide, G₀W₀ from r²SCAN missed the measured band gap by 0.15 eV on average, and was more often too wide."}, "notes": ["Excitons absorb light below this gap: in our calculations on halides by 0.1 eV in a network with a narrow gap, as in PbI₂, and by 0.5 to 2.3 eV where the gap is wide or the complexes are separate, as in NaCl, LiF and Cs₂TiBr₆.", "The DFT code gives the quasiparticle levels, and our own scripts extrapolate them in plane waves and k-points and interpolate them onto a denser mesh of k-points.", "Coordinates of k are in the reciprocal axes of the conventional cell."], "values": {"band_gap_eV": 4.64, "gap_type": "indirect", "valence_top_at": "near k = (0.19, 0.19, 0)", "conduction_bottom_at": "Γ", "least_direct_gap_eV": 4.73, "least_direct_gap_at": "Γ", "numerical_error_eV": 0.06, "quasiparticle_weight_at_valence_top": 0.78, "quasiparticle_weight_at_conduction_bottom": 0.84, "gap_between_the_same_states_in_r²SCAN_eV": 2.91, "gap_between_the_same_states_with_bare_exchange_eV": 10.5}, "structure": {"origin_choice": 2, "cell": {"a": 4.173, "c": 10.054}, "sites": [["Mg", "8e", 0, 0.25, 0.0874], ["N", "4a", 0, 0.75, 0.125], ["F", "4b", 0, 0.25, 0.375]], "relaxed_in": "r²SCAN", "starting_structure": "a calculated one from the Materials Project"}, "ground_state": {"method": "r²SCAN", "program": "dft", "energy_above_hull_meV_per_atom": 4, "band_gap_eV": 2.91, "magnetic_order": "none"}, "notes_on_the_results": {"notes": ["On 72 k-points, with the screening and the empty bands cut off at 100 eV, G₀W₀'s gap is an unconverged 4.27 eV. Extrapolating the mesh, from 32 and 72 points, changes that by 0.00 eV. Extrapolating the basis, by runs with harder PAW files and cutoffs of up to 400 eV on a coarser mesh, and by a remainder that is fitted to higher cutoffs in small cells, changes it by +0.38 eV. An edge lies between the mesh's points, where the correction is interpolated. The numerical error is about ±0.06 eV, mostly from the basis."]}, "run_times": {"this_property": ["G₀W₀@r²SCAN quasiparticle energies with their ground state, 5 runs (8 atoms): from 6 s (2×2×2 k-mesh, 231 bands, 100 eV screening cutoff) to 16 s (2×2×2 k-mesh, 865 bands, 260 eV screening cutoff) on 4 vCPUs (AMD EPYC), summing to 54 s.", "G₀W₀@r²SCAN quasiparticle energies with their ground state (8 atoms, 2×2×2 k-mesh, 1,622 bands, 400 eV screening cutoff): 20 s on 16 vCPUs (AMD EPYC).", "r²SCAN single point with band energies (8 atoms, 128 k-points, bands at 12 k-points): 5 s on 4 vCPUs (AMD EPYC).", "Together these used 9.3 vCPU-minutes."]}}